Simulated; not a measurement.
{"formula": "La3Pd4Ge4", "space_group": "Immm", "property": "shifts of the vibrations at Γ with pressure", "method": {"name": "harmonic modes at Γ, from force constants by perturbation theory in r²SCAN, in cells with 2% less and more volume, with the shape and atoms relaxed", "program": "The DFT code, with our own scripts for the modes and their slopes", "known_error": "In our only test on a metal, Sb, the slope was nearly twice the measured one, while in 14 insulators without moments, half of 62 measured slopes, all under 10 cm⁻¹ per GPa, were met within 0.4."}, "notes": ["A Grüneisen parameter is −d ln ν/d ln V, and a slope is that times the frequency over the bulk modulus, both at zero pressure and 0 K.", "Under 50 cm⁻¹ neither a Grüneisen parameter nor a slope counts as a value, since a small error in the forces can change them much.", "In our tests, two codes' Grüneisen parameters differed by up to 0.15 for lines above 170 cm⁻¹, and mostly by up to 0.4 for those from 90 to 150, and none under 90 was compared. For a line near 90 cm⁻¹ that pressure softens fast, they were −5.9 and −4.4.", "In our tests on 20 non-magnetic metals in r²SCAN, 1.5 times the k-points along each axis changed the highest line's Grüneisen parameter by 3% or less in 18, and by 10 and 14% in the other two.", "The k-points can move a metal's low modes far: in our tests a denser mesh raised one by half in one metal, and made a large imaginary one real in another."], "caution": "Some of these results are doubtful; see the notes after them.", "structure": {"cell": {"a": 4.252, "b": 4.399, "c": 25.158}, "sites": [["La", "2a", 0, 0, 0], ["La", "4j", 0.5, 0, 0.3518], ["Pd", "4i", 0, 0, 0.2495], ["Pd", "4j", 0.5, 0, 0.0975], ["Ge", "4i", 0, 0, 0.45], ["Ge", "4j", 0.5, 0, 0.1971]], "relaxed_in": "r²SCAN", "starting_structure": "a calculated one from the Materials Project"}, "values": {"highest_mode_slope_cm-1_per_GPa": 3.9, "highest_mode_gruneisen_parameter": 1.68, "least_gruneisen_parameter_of_modes_from_50_cm-1": 1.3, "modes": [{"frequency_cm-1": 44, "symmetry": "B2u", "allowed_in": "infrared", "gruneisen_parameter": null, "slope_cm-1_per_GPa": null, "kinetic_energy_and_motion": "La 38%, Pd 35%, Ge 27%"}, {"frequency_cm-1": 48, "symmetry": "B3u", "allowed_in": "infrared", "gruneisen_parameter": null, "slope_cm-1_per_GPa": null, "kinetic_energy_and_motion": "La 38%, Ge 37%, Pd 24%"}, {"frequency_cm-1": 58, "symmetry": "B3g", "allowed_in": "Raman", "gruneisen_parameter": 3.0, "slope_cm-1_per_GPa": 1.8, "kinetic_energy_and_motion": "Pd 41%, La 35%, Ge 24%"}, {"frequency_cm-1": 61, "symmetry": "B2g", "allowed_in": "Raman", "gruneisen_parameter": 2.3, "slope_cm-1_per_GPa": 1.4, "kinetic_energy_and_motion": "Pd 54%, La 34%"}, {"frequency_cm-1": 69, "symmetry": "B2g", "allowed_in": "Raman", "gruneisen_parameter": 2.9, "slope_cm-1_per_GPa": 2.1, "kinetic_energy_and_motion": "Ge 60%, Pd 25%, La 15%"}, {"frequency_cm-1": 78, "symmetry": "B3g", "allowed_in": "Raman", "gruneisen_parameter": 2.5, "slope_cm-1_per_GPa": 2.0, "kinetic_energy_and_motion": "Pd 70%, Ge 22%"}, {"frequency_cm-1": 78, "symmetry": "B3u", "allowed_in": "infrared", "gruneisen_parameter": 1.3, "slope_cm-1_per_GPa": 1.0, "kinetic_energy_and_motion": "Pd 73%, Ge 23%"}, {"frequency_cm-1": 84, "symmetry": "B3g", "allowed_in": "Raman", "gruneisen_parameter": 3.2, "slope_cm-1_per_GPa": 2.8, "kinetic_energy_and_motion": "La 54%, Pd 35%"}, {"frequency_cm-1": 88, "symmetry": "B2g", "allowed_in": "Raman", "gruneisen_parameter": 3.0, "slope_cm-1_per_GPa": 2.8, "kinetic_energy_and_motion": "Pd 62%, Ge 34%"}, {"frequency_cm-1": 92, "symmetry": "Ag", "allowed_in": "Raman", "gruneisen_parameter": 2.3, "slope_cm-1_per_GPa": 2.1, "kinetic_energy_and_motion": "La 96%"}, {"frequency_cm-1": 95, "symmetry": "B1u", "allowed_in": "infrared", "gruneisen_parameter": 1.9, "slope_cm-1_per_GPa": 1.9, "kinetic_energy_and_motion": "La 84%"}, {"frequency_cm-1": 97, "symmetry": "B2u", "allowed_in": "infrared", "gruneisen_parameter": 2.1, "slope_cm-1_per_GPa": 2.1, "kinetic_energy_and_motion": "La 57%, Pd 39%"}, {"frequency_cm-1": 99, "symmetry": "B3u", "allowed_in": "infrared", "gruneisen_parameter": 2.5, "slope_cm-1_per_GPa": 2.6, "kinetic_energy_and_motion": "La 66%, Pd 27%"}, {"frequency_cm-1": 100, "symmetry": "B2u", "allowed_in": "infrared", "gruneisen_parameter": 2.7, "slope_cm-1_per_GPa": 2.7, "kinetic_energy_and_motion": "La 61%, Pd 33%"}, {"frequency_cm-1": 103, "symmetry": "B2g", "allowed_in": "Raman", "gruneisen_parameter": 3.0, "slope_cm-1_per_GPa": 3.2, "kinetic_energy_and_motion": "La 45%, Pd 28%, Ge 26%"}, {"frequency_cm-1": 105, "symmetry": "Ag", "allowed_in": "Raman", "gruneisen_parameter": 1.6, "slope_cm-1_per_GPa": 1.7, "kinetic_energy_and_motion": "Pd 91%"}, {"frequency_cm-1": 108, "symmetry": "B1u", "allowed_in": "infrared", "gruneisen_parameter": 1.6, "slope_cm-1_per_GPa": 1.8, "kinetic_energy_and_motion": "La 54%, Pd 30%, Ge 17%"}, {"frequency_cm-1": 114, "symmetry": "Ag", "allowed_in": "Raman", "gruneisen_parameter": 2.0, "slope_cm-1_per_GPa": 2.3, "kinetic_energy_and_motion": "Pd 87%"}, {"frequency_cm-1": 115, "symmetry": "B3u", "allowed_in": "infrared", "gruneisen_parameter": 2.4, "slope_cm-1_per_GPa": 2.9, "kinetic_energy_and_motion": "La 54%, Ge 40%"}, {"frequency_cm-1": 127, "symmetry": "B1u", "allowed_in": "infrared", "gruneisen_parameter": 2.0, "slope_cm-1_per_GPa": 2.6, "kinetic_energy_and_motion": "Pd 53%, Ge 34%"}, {"frequency_cm-1": 155, "symmetry": "B1u", "allowed_in": "infrared", "gruneisen_parameter": 1.7, "slope_cm-1_per_GPa": 2.7, "kinetic_energy_and_motion": "Ge 47%, Pd 41%"}, {"frequency_cm-1": 168, "symmetry": "B2u", "allowed_in": "infrared", "gruneisen_parameter": 1.6, "slope_cm-1_per_GPa": 2.8, "kinetic_energy_and_motion": "Ge 74%, Pd 22%; stretches Pd–Ge"}, {"frequency_cm-1": 178, "symmetry": "B3g", "allowed_in": "Raman", "gruneisen_parameter": 1.93, "slope_cm-1_per_GPa": 3.5, "kinetic_energy_and_motion": "Ge 73%, Pd 24%; stretches Pd–Ge"}, {"frequency_cm-1": 199, "symmetry": "B2g", "allowed_in": "Raman", "gruneisen_parameter": 1.71, "slope_cm-1_per_GPa": 3.5, "kinetic_energy_and_motion": "Ge 69%, Pd 30%; stretches Pd–Ge"}, {"frequency_cm-1": 200, "symmetry": "B3u", "allowed_in": "infrared", "gruneisen_parameter": 1.59, "slope_cm-1_per_GPa": 3.3, "kinetic_energy_and_motion": "Ge 67%, Pd 31%; stretches Pd–Ge"}, {"frequency_cm-1": 208, "symmetry": "Ag", "allowed_in": "Raman", "gruneisen_parameter": 2.1, "slope_cm-1_per_GPa": 4.5, "kinetic_energy_and_motion": "Ge 97%; stretches Pd–Ge and Ge–Ge"}, {"frequency_cm-1": 213, "symmetry": "B1u", "allowed_in": "infrared", "gruneisen_parameter": 1.93, "slope_cm-1_per_GPa": 4.2, "kinetic_energy_and_motion": "Ge 75%, Pd 25%; stretches Pd–Ge"}, {"frequency_cm-1": 215, "symmetry": "Ag", "allowed_in": "Raman", "gruneisen_parameter": 1.81, "slope_cm-1_per_GPa": 4.0, "kinetic_energy_and_motion": "Ge 83%, Pd 17%; stretches Pd–Ge"}, {"frequency_cm-1": 227, "symmetry": "B2u", "allowed_in": "infrared", "gruneisen_parameter": 1.74, "slope_cm-1_per_GPa": 4.0, "kinetic_energy_and_motion": "Ge 65%, Pd 33%; stretches Pd–Ge"}, {"frequency_cm-1": 227, "symmetry": "B3g", "allowed_in": "Raman", "gruneisen_parameter": 1.68, "slope_cm-1_per_GPa": 3.9, "kinetic_energy_and_motion": "Ge 69%, Pd 30%; stretches Pd–Ge"}], "bulk_modulus_GPa": 97, "percent_change_of_axes_for_1_percent_of_volume": {"a": 0.59, "b": 0.26, "c": 0.14}}, "ground_state": {"method": "r²SCAN", "program": "dft", "energy_above_hull_meV_per_atom": 0, "magnetic_order": "none"}, "notes_on_the_results": {"notes": ["If it's really a metal, free electrons largely hide the infrared lines.", "A separate calculation of its harmonic spectrum, by frozen waves, found no imaginary mode at its own wavevectors."]}, "run_times": {"this_property": ["r²SCAN relaxation in a fixed cell, 7 runs (11 atoms, 400 k-points): from 46 s to 1.7 min (both of those: 3 steps) on 4 vCPUs, summing to 7.8 min.", "r²SCAN relaxation in a fixed cell (11 atoms, 400 k-points, 2 steps): 25 s on 16 vCPUs (AMD EPYC).", "r²SCAN DFPT Γ-point phonons with their ground state (11 atoms, 400 k-points): 40 min on 16 vCPUs (AMD EPYC).", "r²SCAN DFPT Γ-point phonons with their ground state, 2 runs (11 atoms, 400 k-points): 6.6 to 6.8 min each on one H100 GPU.", "Together these used 11 vCPU-hours and 13 min of an H100."]}}